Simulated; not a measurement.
{"formula": "Hf3FePt12", "space_group": "P4/mmm", "property": "orbital make-up of the electronic states", "method": {"name": "r²SCAN, with Löwdin's projections of the states", "program": "our DFT code", "known_error": "In our tests on 61 crystals, our DFT code and VASP agreed within 0.05 eV on a centre and 1 point on a share nine times in ten, but another choice of orbitals often changes a share by 10 to 60% of itself, and typically moves a centre by 0.1 eV, or by 0.3 for an early metal's d and 0.7 for a metal's p."}, "notes": ["Our DFT code projects the states on free atoms' orbitals, made orthogonal by Löwdin's method, and our own script averages over energy, so counts and shares are approximate.", "A shell's centre is the mean energy of the middle 80% of its filled states, over all its element's atoms, and its marks are the means around their 10% and 90% points. Its count includes its share of the bonds, so a formally empty shell has one too.", "Energies are from the Fermi level, and states are counted down to −12 eV, or −17 for Hf 5d. A shell may have gaps between its marks, so its centre is a mean and needn't be a level. Weight in a distant band can pull a mark far out, and the centre too.", "Densities of states are of both spins, and are converged to about 5%, except beside narrow peaks and in dips. Those at the Fermi level are averaged over about 0.1 eV, so beside a steep edge they take in its tail.", "The rest of the states lies in shells that aren't named, such as most elements' outer s, or in no orbital, as between the atoms. Most metals' empty p shells aren't projected on, so their neighbours' counts and shares take in part of that weight.", "These states are calculated without spin–orbit coupling, which would split Hf 5d and Pt 5d.", "The remaining notes are on the crystal's structure and ground state.", "r²SCAN can give a metal moments that are too large, or that the real one lacks, and can choose the wrong order."], "structure": {"cell": {"a": 3.982, "c": 15.885}, "sites": [["Hf", "1a", 0, 0, 0], ["Hf", "2g", 0, 0, 0.2559], ["Fe", "1b", 0, 0, 0.5], ["Pt", "1c", 0.5, 0.5, 0], ["Pt", "1d", 0.5, 0.5, 0.5], ["Pt", "2h", 0.5, 0.5, 0.2525], ["Pt", "4i", 0, 0.5, 0.1264], ["Pt", "4i", 0, 0.5, 0.3792]], "relaxed_in": "r²SCAN", "starting_structure": "a calculated one from the Alexandria database"}, "values": {"filled_shells": {"Hf 5d": {"electrons_per_atom": 2.9, "centre_eV": -4.08, "lower_mark_eV": -6.7, "upper_mark_eV": -1.3}, "Fe 3d": {"electrons_per_atom": 6.3, "centre_eV": -4.47, "lower_mark_eV": -6.3, "upper_mark_eV": -1.6}, "Pt 5d": {"electrons_per_atom": 9.0, "centre_eV": -3.76, "lower_mark_eV": -6.2, "upper_mark_eV": -1.3}}, "states_at_the_fermi_level_per_eV_per_atom": 0.29, "mean_states_per_eV_per_atom_in_ranges_from_the_fermi_level": {"−1.5 to 0 eV": 0.66, "−0.3 to 0 eV": 0.41, "0 to 0.3 eV": 0.21, "0 to 1.5 eV": 0.45}, "shares_at_the_fermi_level_percent": {"Pt 5d": 83, "Fe 3d": 6, "Hf 5d": 4, "the rest": 7}, "states_at_the_fermi_level_per_eV_per_atom_of_its_element": {"Hf 5d": 0.059, "Fe 3d": 0.28, "Pt 5d": 0.32}}, "ground_state": {"method": "r²SCAN", "program": "our DFT code", "energy_above_hull_meV_per_atom": 0, "magnetic_order": "antiferromagnetic"}, "notes_on_the_results": {"notes": ["Within 1.5 eV of the Fermi level the density of states, per eV and atom and averaged over about 0.1 eV, is highest (1.13) at the upper end of that range. Within 1.5 eV of the Fermi level it is lowest (0.16) at +1.00 eV."]}, "run_times": {"this_property": ["Our DFT code, r²SCAN single point with density of states (32 atoms, 225 k-points, 1,377-point k-mesh for the density of states, spin-polarised): 7.2 min on 16 vCPUs (AMD EPYC)."]}}